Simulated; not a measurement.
{"formula": "LaYAuGa", "space_group": "F-43m", "property": "plasma frequency and Fermi velocity", "method": {"name": "r²SCAN", "program": "The DFT code and BoltzTraP2 26.3.1", "known_error": "In our tests on 28 metals, its plasma frequencies missed the measured ones by 13% in the median and were mostly too high, most of all in the magnets Fe and FeSn, at 1.7 and 2.6 times the measured."}, "notes": ["BoltzTraP2 interpolated the bands from 3107 irreducible k-points. The sums over the Fermi surface are at 300 K, without spin–orbit coupling. The plasma frequency is Drude's, unscreened. All electrons are taken to have one mean free path λ, which isn't calculated. Correlations that make electrons heavier are left out."], "values": {"plasma_frequency_eV": 3.17, "rms_fermi_velocity_1e5_m_per_s": 4.28, "resistivity_times_mean_free_path_1e-16_ohm_m2": 24.6}, "structure": {"cell": {"a": 7.398}, "sites": [["La", "4a", 0, 0, 0], ["Y", "4b", 0.5, 0.5, 0.5], ["Au", "4c", 0.25, 0.25, 0.25], ["Ga", "4d", 0.75, 0.75, 0.75]], "relaxed_in": "r²SCAN", "starting_structure": "a calculated one from the Alexandria database"}, "ground_state": {"method": "r²SCAN", "program": "dft", "energy_above_hull_meV_per_atom": 115, "magnetic_order": "none"}, "notes_on_the_results": {"notes": ["On their own k-mesh, these sums have 0.53 states per eV and atom at the Fermi level."]}, "run_times": {"this_property": ["r²SCAN single point with band energies, 9 runs (4 atoms, 432 k-points): from 12 s (bands at 35 k-points) to 43 s (bands at 320 k-points) on 4 vCPUs (Intel Xeon), summing to 4.7 min.", "r²SCAN single point with band energies, 3 runs (4 atoms, 432 k-points): from 19 s (bands at 1,140 k-points) to 32 s (bands at 1,553 k-points) on 16 vCPUs (Intel Xeon), summing to 72 s.", "BoltzTraP2, band interpolation and Boltzmann transport, 6 runs (4 atoms, 3 bands): from 7 s (35 irreducible k-points) to 3.0 min (3,107 irreducible k-points) on 4 vCPUs (AMD EPYC), summing to 4.1 min.", "Together these used 54 vCPU-minutes."]}}